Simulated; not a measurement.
{"formula": "K3B6O10Br", "space_group": "R3m", "property": "the band gap in LAK, TASK, mTASK or HLE17, semilocal stand-ins for a hybrid", "method": {"name": "a meta-GGA made for gaps, starting from the crystal as relaxed in r²SCAN", "program": "VASP 6.6.1", "settings": {"functional": "LAK"}, "run_in": "LAK", "in_general": "Each meta-GGA is self-consistent on the ground state's structure and magnetic order, without spin–orbit coupling. Against measured gaps, our mean signed errors for s–p semiconductors and for insulators over 4.5 eV were: TASK +0.1 and −0.5 eV, mTASK +0.4 and +0.5, LAK −0.2 and −2.4, HLE17 −0.3 and −1.7, and r²SCAN −0.6 and −2.5. All were low for oxides with empty d shells, and TASK averaged −0.7 in oxides and fluorides. VASP gives the levels, and our own scripts find the band edges. Any check in GPAW calls Libxc through a wrapper of our own for LAK and HLE17, and makes some of its PAW files afresh."}, "values": {"band_gap_in_LAK_in_eV": 5.83, "excess_of_the_least_direct_gap_over_the_band_gap_in_LAK_in_eV": 0}, "structure": {"cell": {"a": 10.114, "c": 8.859}, "sites": [["K", "9b", 0.1527, 0.8473, 0], ["B", "9b", 0.1501, 0.8499, 0.5538], ["B", "9b", 0.2461, 0.7539, 0.3359], ["O", "3a", 0, 0, 0.6624], ["O", "9b", 0.2222, 0.7778, 0.4928], ["O", "18c", 0.1002, 0.4328, 0.2572], ["Br", "3a", 0, 0, 0.2205]], "relaxed_in": "r²SCAN", "starting_structure": "a measured one from the Crystallography Open Database"}, "notes_on_the_results": {"notes": ["Band gap in LAK, by VASP, on the structure that r²SCAN gave: 5.83 eV, direct, at Γ.", "Band gap in r²SCAN itself, by our DFT code in the ground state: 5.93 eV, direct, at Γ."]}, "run_times": {"this_calculation": ["VASP, LAK ground state and band-edge search (20 atoms, 54 k-points): 2.9 min on 16 vCPUs (AMD EPYC)."]}}